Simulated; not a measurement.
{"formula": "NaYbP2S6", "space_group": "P-1", "property": "relaxed structure and ground state", "method": {"name": "optB86b-vdW", "program": "VASP 6.6.1", "in_general": "The crystal is relaxed with density functional theory in VASP, a plane-wave PAW code, using optB86b-vdW, a nonlocal van der Waals functional, with spin. DFT starts from a learned potential's guess (PET-MAD or PET-OMat) where that lies near the starting structure, and from the starting structure too where the guess goes far. A few collinear magnetic orders are tried wherever a moment survives, and the relaxation keeps the starting symmetry unless such an order lowers it. All this is at 0 K, for perfectly ordered crystals, without zero-point energy, spin–orbit coupling or a Hubbard U. VASP gives the energies, forces and stresses, and our own optimiser moves the atoms and the cell, with the stress corrected for the finite cutoff.", "caveats": ["The ground state's runs didn't search the filling of the open d or f shell, so a state of lower energy, perhaps with a gap, may have been missed."]}, "notes": ["Yb's 4f electrons are in the valence. Functionals often place such levels poorly, and we haven't tested optB86b-vdW on them."], "structure": {"cell": {"a": 6.817, "b": 7.059, "c": 9.052, "alpha": 87.83, "beta": 87.34, "gamma": 89.05}, "sites": [["Na", "2i", 0.0376, 0.1009, 0.2302], ["Yb", "2i", 0.4817, 0.6189, 0.2458], ["P", "2i", 0.1519, 0.5363, 0.533], ["P", "2i", 0.4329, 0.8873, 0.9348], ["S", "2i", 0.1396, 0.5301, 0.7575], ["S", "2i", 0.1976, 0.7912, 0.0622], ["S", "2i", 0.2044, 0.7946, 0.4354], ["S", "2i", 0.334, 0.3303, 0.4493], ["S", "2i", 0.3505, 0.3178, 0.064], ["S", "2i", 0.3709, 0.013, 0.737]], "relaxed_in": "optB86b-vdW", "starting_structure": "a measured one from the Crystallography Open Database", "before_relaxation": {"space_group": "P-1", "cell": {"a": 6.824, "b": 7.037, "c": 9.107, "alpha": 87.17, "beta": 87.62, "gamma": 88.3}, "sites": [["Na", "2i", 0.0317, 0.1023, 0.2323], ["Yb", "2i", 0.4727, 0.6186, 0.2441], ["P", "2i", 0.15, 0.536, 0.5269], ["P", "2i", 0.4341, 0.8913, 0.9355], ["S", "2i", 0.153, 0.5268, 0.7489], ["S", "2i", 0.2023, 0.7959, 0.059], ["S", "2i", 0.2029, 0.7916, 0.4293], ["S", "2i", 0.3329, 0.3335, 0.4425], ["S", "2i", 0.3536, 0.3193, 0.0595], ["S", "2i", 0.3762, 0.0191, 0.7402]]}}, "values": {"volume_Å3_per_atom": 21.74, "density_g_per_cm3": 3.44, "formation_energy_eV_per_atom": -0.854, "band_gap_eV": 0.0, "magnetic_order": "ferromagnetic", "net_spin_moment_μB_per_formula_unit": 0.94, "largest_atomic_spin_moment_μB": 0.52}, "measured": ["Measured at an unlisted temperature: a = 6.824 Å, b = 7.037 Å, c = 9.107 Å, α = 87.17°, β = 87.62° and γ = 88.30° (Goh et al., Journal of Solid State Chemistry 160, 195, 2001; COD 1526108). The relaxed volume is 0.3% smaller. In the measured cell, the relaxed fractional coordinates put every atom within 0.12 Å of its measured place."], "notes_on_the_results": {"notes": ["Relaxed NaYbP₂S₆: space group P-1, 20 atoms in the primitive cell, 21.74 Å³ per atom, 3.44 g/cm³", "Neighbours: Na has 8 S at 2.86 to 3.48 Å [1 more S at 4.12 Å]. Yb has 8 S at 2.77 to 3.12 Å. P1 and P2 have 3 S at 2.03 to 2.05 Å and 1 P at 2.25 Å. S1 and S6 have 1 P at 2.03 Å, 1 Yb at 2.77 to 2.81 Å and 1 Na at 2.86 to 2.91 Å. S2 has 1 P at 2.04 Å, 1 Yb at 2.84 Å and 2 Na at 2.88 and 3.22 Å. S3 has 1 P at 2.03 Å, 1 Yb at 2.80 Å and 2 Na at 3.04 and 3.48 Å. S4 has 1 P at 2.04 Å, 2 Yb at 2.86 and 3.12 Å and 1 Na at 3.37 Å. S5 has 1 P at 2.05 Å, 2 Yb at 2.91 and 3.00 Å and 1 Na at 2.97 Å. The shortest Yb–P distance is 3.36 Å and Na–P 3.59 Å.", "DFT ends in this structure both from the starting structure and from a learned potential's guess.", "Formation energy: −0.854 eV per atom, from bcc Na (space group Im-3m), fcc Yb (space group Fm-3m), black P (space group Cmce; measured enthalpies usually start from red P or else from white P, which lies higher) and orthorhombic S₈ (space group Fddd).", "Magnetism: undecided, since the lowest states are too close to rank with confidence. One has opposed spins and no net moment, and the results here are for another, which is ferromagnetic, with a net moment of 0.94 μB per formula unit (μ₀M = 0.050 T). The moments within atomic spheres, whose radii are about 0.4 of each atom's shortest bond and so grow with it, are Yb 0.52, S2 0.03, S3 0.07, S4 0.03 μB.", "This is the lowest state found from 17 collinear starts (one more did not converge). On the structure relaxed from parallel spins, rougher runs with fewer k-points give the states these energies in meV per Yb, by the share of Yb–Yb pairs that are opposed: parallel, 0; none at 4.81 Å, none at 4.85 Å, all at 6.82 Å and none at 6.85 Å, +2.9; none at 4.81 Å, none at 4.85 Å, none at 6.82 Å and all at 6.85 Å, +4.7; none at 4.81 Å, all at 4.85 Å, none at 6.82 Å and none at 6.85 Å, +6.5; all at 4.81 Å, none at 4.85 Å, none at 6.82 Å and none at 6.85 Å, +7.0. The list leaves out further states, from +7.1 up.", "Band gap (optB86b-vdW): none, so it is a metal. The density of states at the Fermi level, averaged over about 0.1 eV, is 1.08 per eV per atom. Its spin polarisation is 80%, in favour of the minority spin. It is on the verge of being a half-metal, and isn't counted as one: the majority spin has a gap of 2.65 eV, with the Fermi level within 0.05 eV of its lower edge."]}, "run_times": {"this_calculation": ["VASP, optB86b-vdW single point, 24 runs: from 2.1 min (20 atoms, 12 k-points, spin-polarised, light settings) to 2.9 h (40 atoms, 30 k-points, spin-polarised, light settings) on 32 vCPUs, summing to 21 h.", "The learned potential PET-OMat, finite-difference Hessian to precondition DFT's relaxation, 6 runs: from 13 s (20 atoms) to 17 s (40 atoms) on 4 vCPUs, summing to 91 s.", "VASP, optB86b-vdW relaxation, 4 runs (spin-polarised): from 27 min (20 atoms, 24 k-points, 6 steps) to 3.8 h (40 atoms, 30 k-points, 4 steps) on 32 vCPUs, summing to 9.5 h.", "VASP, optB86b-vdW single point, unfinished (80 atoms, 16 k-points, spin-polarised, light settings): 10 h on 32 vCPUs (AMD EPYC).", "VASP, optB86b-vdW relaxation, unfinished, 2 runs (40 atoms, spin-polarised): 10 h (36 k-points) and 10 h (64 k-points) on 32 vCPUs (AMD EPYC).", "VASP, optB86b-vdW single point with band energies (20 atoms, 128 k-points, bands at 146 k-points, spin-polarised): 84 min on 32 vCPUs (AMD EPYC).", "Together these used 1971 vCPU-hours."]}}